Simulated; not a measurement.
{"formula": "Nb2Mn3Co", "space_group": "R-3m", "property": "a calculation that gave no result", "of": {"calculation": "magnetocrystalline anisotropy", "settings": {"functional": "r2SCAN", "self-consistent": false}}, "method": {"name": "magnetocrystalline anisotropy, for the crystal as relaxed in r²SCAN", "program": "dft"}, "notes": ["The remaining notes are on the crystal's structure and ground state.", "r²SCAN puts the magnetic metals Cr, Fe and Co too low in energy beside many of their compounds, so one that has been made can seem unstable, most of all where that element is among its competing phases.", "r²SCAN can give a metal moments that are too large, or that the real one lacks, and can choose the wrong order."], "caution": "The crystal's structure or ground state is in some doubt; see the notes after the results.", "structure": {"cell": {"a": 4.951, "c": 11.859}, "sites": [["Nb", "6c", 0, 0, 0.3757], ["Mn", "9d", 0.5, 0, 0.5], ["Co", "3a", 0, 0, 0]], "relaxed_in": "r²SCAN", "starting_structure": "a calculated one from the Alexandria database"}, "ground_state": {"method": "r²SCAN", "program": "dft", "energy_above_hull_meV_per_atom": 70, "magnetic_order": "antiferromagnetic"}, "notes_on_the_results": {"notes": ["The anisotropy is not settled, since spin–orbit coupling cants the spins or mixes the levels too strongly for second variation to hold. Second variation gives K = 0.47 MJ/m³, which isn't given as a value. Spin–orbit coupling is added to the collinear state by second variation. In r²SCAN the spin moments within atomic spheres are Nb ±0.25 and ±0.10; Mn ±2.74; Co ±1.37 μB. The magnetic atoms are taken to be those of Mn and Co. The finest k-mesh has 6,912 points, with 100 empty bands and a smearing of 0.1 eV.", "The remaining notes are on the crystal's structure and ground state.", "Another structure of this formula, one from Alexandria in space group P6_3/mmc, lies 30 meV per atom below the crystal.", "In its magnetic order, a distortion strains the crystal by up to 1.4% and shifts atoms by up to 0.06 Å, which is averaged out in the structure that is given."]}, "run_times": {"this_calculation": ["r²SCAN single point with force-theorem magnetic anisotropy, 3 runs (12 atoms, 256 k-points, spin-polarised): from 61 s to 47 min (6,912-point k-mesh for the non-self-consistent bands) on 16 vCPUs (AMD EPYC), summing to 54 min.", "pymatgen, Ewald sums of magnetic dipoles: 1 s on 4 vCPUs (AMD EPYC).", "Together these used 14 vCPU-hours."]}}